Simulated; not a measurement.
{"formula": "TiMnFeSn", "space_group": "F-43m", "property": "magnetic ground state among collinear orders", "method": {"name": "r²SCAN", "program": "dft", "known_error": "On metals of V to Ni other than oxides and halides in our tests, it told rightly whether a magnet has a net moment or is an antiferromagnet in 82 of 96, made strong magnets' net moments 14% too large on average, and gave moments to 13 of 22 that have no magnetic order. Its competing phases and elements may have used any of our builds. Put on one zero, their energies agreed within 0.13 meV per atom in nine of ten, but about one magnetic run in fifty ended in another state."}, "notes": ["The moments are spins alone, and a site's is that within a sphere whose radius is about 0.4 of its atom's shortest bond.", "The values with spin–orbit coupling rest on a further run, with no atom moved and the spins started along c. All the others leave it out.", "Moments that are too large can reverse the polarisation's sign, as they do in iron.", "r²SCAN puts the magnetic metals Cr, Fe and Co too low in energy beside many of their compounds, so one that has been made can seem unstable, most of all where that element is among its competing phases.", "In our tests r²SCAN made most magnetic metals' net moments too large, a few by over half. A weak moment can be several times too large, and even a large one may not be real."], "caution": "Some of these results are doubtful; see the notes after them.", "structure": {"cell": {"a": 6.3}, "sites": [["Ti", "4a", 0, 0, 0], ["Mn", "4c", 0.25, 0.25, 0.25], ["Fe", "4d", 0.75, 0.75, 0.75], ["Sn", "4b", 0.5, 0.5, 0.5]], "relaxed_in": "r²SCAN", "starting_structure": "a calculated one from the Open Quantum Materials Database"}, "values": {"magnetic_order": "ferrimagnetic", "kind_of_order_is_decided_in_this_method": true, "net_moment_μB_per_formula_unit": 4.87, "magnetisation_T": 0.91, "site_moments_μB": {"Ti": -1.08, "Mn": 3.6, "Fe": 2.74}, "spin_polarisation_at_fermi_level_percent": -17, "with_spin_orbit": {"sizes_of_spin_moments_μB": {"Ti": 1.08, "Mn": 3.6, "Fe": 2.74}, "net_spin_moment_μB_per_formula_unit": 4.87}, "without_it_on_the_same_k_points": {"sizes_of_spin_moments_μB": {"Ti": 1.08, "Mn": 3.6, "Fe": 2.74}, "net_spin_moment_μB_per_formula_unit": 4.88}, "list_of_orders": [{"order": "parallel spins on Mn and Fe with Ti opposed", "energy_meV_per_magnetic_atom": 0}, {"order": "spins opposed in 1/4 of the Fe–Mn pairs at 3.15 Å and none of the Mn–Mn pairs at 4.45 Å", "energy_meV_per_magnetic_atom": 86}, {"order": "spins opposed in 1/6 of the Fe–Mn pairs at 3.15 Å and 1/3 of the Mn–Mn pairs at 4.45 Å", "energy_meV_per_magnetic_atom": 93}]}, "ground_state": {"method": "r²SCAN", "program": "dft", "energy_above_hull_meV_per_atom": 27}, "notes_on_the_results": {"notes": ["By their coarse meshes of k-points, the list's energies can be several meV off.", "The polarisation is averaged over about 0.1 eV, and is negative since it favours the minority spin.", "This is the lowest state found from 11 collinear starts. The list's distances and energies, per Mn or Fe atom, are from rougher runs with fewer k-points, on the structure relaxed from parallel spins. With the two compared states relaxed and with the full k-points, the best other state of short period whose large spins aren't parallel (spins opposed in 1/3 of the Fe–Mn pairs at 3.15 Å and 2/3 of Mn–Mn at 4.45 Å) lies 166 meV per Mn or Fe atom higher. An order that turns over less often, as with two layers up and two down, or unevenly, as with one spin in four, lies closer to parallel spins, at +86 meV per Mn or Fe atom in the rougher runs, but isn't counted as the best other state. At least one more order whose period is longer than the shortest in its direction lies closer too, and isn't counted either. The list leaves out further states, from +107 up."]}}